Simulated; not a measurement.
{"formula": "TaV2Te6", "space_group": "C2/m", "property": "one free layer's structure and bands, and the energy to peel it off the crystal", "method": {"name": "r²SCAN+rVV10", "program": "dft", "known_error": "Layers with moments or a Hubbard U are all but untested against measurement, and in our tests of r²SCAN+rVV10 on others its exfoliation energies lay within the wide scatter of measurements for three crystals and 35% under the one measurement for a fourth, and of gapless layers only graphene has been compared, whose work function it put 0.3 eV too low."}, "notes": ["The layer's values leave out spin–orbit coupling.", "The free layer keeps the order of spins that it has within the crystal, and no other was tried.", "r²SCAN can give a metal moments that the real one lacks, so the layer's may be false, and so may the bands that it has with them.", "The shortest contact between the crystal's layers is Te–Te.", "The layer was relaxed with about 14 Å of vacuum between its images, keeping its symmetry, and wasn't tested for distortions or unstable vibrations. Its cell is converged to about 0.3% by its stress, with any steps made between relaxations in fixed cells.", "The space group and the ground state are the bulk crystal's, as are the sizes of the errors in the later notes, though their warnings about the method hold for the layer too.", "The remaining notes are on the crystal's structure and ground state.", "r²SCAN+rVV10 can give a metal moments that are too large, or that the real one lacks, and can choose the wrong order."], "caution": "Some of these results are doubtful; see the notes after them.", "values": {"exfoliation_energy_meV_per_Å2": null, "exfoliation_energy_without_relaxing_the_layer_meV_per_Å2": 26.7, "layer_band_gap_eV": null, "layer_spacing_in_the_crystal_Å": 6.57, "shortest_contact_between_layers_Å": 3.69}, "structure": {"free_layer": {"layer_group_in_its_standard_setting": "c2/m11", "cell": {"a": 3.657, "b": 19.325, "gamma": 90.0}, "columns": ["element", "x", "y", "height_Å", "moment_within_its_sphere_μB"], "atoms": [["Ta", 0.0, 0.0, 0.0, 0.0], ["Ta", 0.5, 0.5, 0.0, 0.0], ["V", 0.0, 0.6709, -0.001, 1.71], ["V", 0.5, 0.1709, -0.001, -1.71], ["V", 0.0, 0.3291, 0.001, -1.71], ["V", 0.5, 0.8291, 0.001, 1.71], ["Te", 0.0, 0.5586, -1.758, -0.02], ["Te", 0.5, 0.0586, -1.758, 0.02], ["Te", 0.0, 0.2225, -1.742, 0.14], ["Te", 0.5, 0.7225, -1.742, -0.14], ["Te", 0.0, 0.8869, -1.715, -0.07], ["Te", 0.5, 0.3869, -1.715, 0.07], ["Te", 0.0, 0.1131, 1.715, 0.07], ["Te", 0.5, 0.6131, 1.715, -0.07], ["Te", 0.0, 0.7775, 1.742, -0.14], ["Te", 0.5, 0.2775, 1.742, 0.14], ["Te", 0.0, 0.4414, 1.758, 0.02], ["Te", 0.5, 0.9414, 1.758, -0.02]], "relaxed_in": "r²SCAN+rVV10"}, "bulk_crystal": {"cell": {"a": 14.685, "b": 3.653, "c": 9.296, "beta": 108.41}, "sites": [["Ta", "2a", 0, 0, 0], ["V", "4i", 0.3485, 0, 0.6849], ["Te", "4i", 0.0153, 0, 0.3081], ["Te", "4i", 0.2984, 0, 0.3727], ["Te", "4i", 0.3539, 0, 0.978]], "relaxed_in": "r²SCAN+rVV10", "starting_structure": "a calculated one, made by putting other elements into a structure from the Materials Project or the Crystallography Open Database and relaxing it with the learned potential PET-OMat"}}, "ground_state": {"method": "r²SCAN+rVV10", "program": "dft", "energy_above_hull_meV_per_atom": 59, "magnetic_order": "antiferromagnetic"}, "notes_on_the_results": {"notes": ["As the free layer relaxes it breaks or forms bonds (V–V goes from 4.15 to 3.56 Å), so it's no longer the crystal's layer. So the relaxed layer's figures are unreliable, and none is given as a value. Its structure is given as its runs left it.", "The layer's bands touch or nearly do, so in this method any gap is under 0.05 eV.", "The cell given is the layer's magnetic one, with 2 times the area of its chemical cell."]}, "run_times": {"this_property": ["r²SCAN+rVV10 single point, 5 runs (18 atoms, spin-polarised): from 32 s (18 k-points, cell with vacuum) to 3.8 min (450 k-points) on 16 vCPUs, summing to 12 min.", "r²SCAN+rVV10 single point (18 atoms, 45 k-points, spin-polarised, cell with vacuum): 3.0 min on 4 vCPUs (Intel Xeon 6975P-C).", "r²SCAN+rVV10 single point, 5 runs (18 atoms, 450 k-points, spin-polarised): 7 to 8 s each on one H100 GPU, summing to 38 s.", "r²SCAN+rVV10 relaxation in a fixed cell (18 atoms, 45 k-points, spin-polarised, cell with vacuum, 12 steps): 9 s on one H100 GPU.", "r²SCAN+rVV10 relaxation in a fixed cell, 3 runs (18 atoms, 45 k-points, spin-polarised, cell with vacuum): from 69 s (6 steps) to 82 s (5 steps) on 16 vCPUs, summing to 3.8 min.", "r²SCAN+rVV10 single point with band energies (18 atoms, 18 k-points, bands at 58 k-points, spin-polarised, cell with vacuum): 2.1 min on 16 vCPUs (AMD EPYC).", "Together these used 5.0 vCPU-hours and 47 s of an H100."]}}